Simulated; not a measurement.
{"formula": "ScTiAl4", "space_group": "F-43m", "property": "magnetic ordering temperature, exchange couplings and magnons", "method": {"name": "r²SCAN linear response, with a classical Monte Carlo", "program": "The DFT code and UppASD 6.0.2"}, "notes": ["The spins are turned slightly, with all the electrons free to relax, and the energy is mapped on E = −Σ J e·e over pairs of unit vectors, so a positive J favours parallel spins.", "The Curie–Weiss temperature is much rougher than an ordering temperature, and can have the wrong sign where couplings compete.", "A coupling's neighbours are the number of such pairs that an atom of its first site has, on average.", "The remaining notes are on the crystal's structure and ground state.", "r²SCAN can give a metal moments that are too large, or that the real one lacks, and can choose the wrong order."], "caution": "Some of these results are doubtful; see the notes after them.", "values": {"curie_temperature_K": 283, "mean_field_temperature_K": 393, "curie_weiss_temperature_K": 393, "model_keeps_the_order": true, "magnon_bandwidth_meV": 337, "mean_spins_with_what_they_induce_μB": {"Ti": 0.9}, "chief_couplings": [{"pair": "Ti–Ti", "distance_Å": 5.24, "neighbours": 12, "J_meV": 11.0}, {"pair": "Ti–Ti", "distance_Å": 7.41, "neighbours": 6, "J_meV": -1.9}, {"pair": "Ti–Ti", "distance_Å": 9.08, "neighbours": 24, "J_meV": -1.0}, {"pair": "Ti–Ti", "distance_Å": 13.87, "neighbours": 48, "J_meV": 0.23}]}, "structure": {"cell": {"a": 7.412}, "sites": [["Sc", "4a", 0, 0, 0], ["Ti", "4c", 0.25, 0.25, 0.25], ["Al", "16e", 0.6247, 0.6247, 0.6247]], "relaxed_in": "r²SCAN", "starting_structure": "a calculated one from the Alexandria database"}, "ground_state": {"method": "r²SCAN", "program": "dft", "energy_above_hull_meV_per_atom": 53, "magnetic_order": "ferromagnetic"}, "notes_on_the_results": {"notes": ["In this calculation it is a metal.", "All of one atom's couplings add up to: Ti +101 meV. The model fades them out between 12 and 24 Å, and each sum is of the faded ones, though the chief couplings are given whole.", "In the model this order is stable against every small turn, so no spiral, canting or other order lies lower.", "Moments this small change their size as they turn, which the model leaves out, so the temperatures may be wrong by a factor of two or more. Couplings that oppose this order cancel 31% of those that favour it. The Monte Carlo's figure is sensitive to errors in that share.", "The magnons are from linear spin-wave theory without anisotropy, and the stiffness D of ħω = Dq² is 826 meV Å². That is an exchange stiffness A of 2.9 pJ/m. But the long waves depend too much on distant couplings for that to be given as a value. The higher magnons would be broadened by the electrons' spin flips. The model holds these small moments at a fixed size, so its magnons may be far off.", "The response is on a k-mesh of 1,024 points, with a smearing of 0.1 eV.", "A metal's distant couplings converge slowly. In our test on 142 metals of up to 16 atoms, by the force theorem, a k-mesh 1.5 times as fine, with the couplings faded out by 36 Å, changed the mean-field temperature by a median 1%. It changed those stiffnesses and magnon speeds that we would give as values by a median 3%, and one in ten by over 14%, and it reversed the order's stability against small turns in 9 of the metals."]}, "run_times": {"this_property": ["r²SCAN single point (6 atoms, 5×5×5 k-mesh, spin-polarised, light settings): 5 s on 4 vCPUs (AMD EPYC).", "r²SCAN single point with exchange couplings (6 atoms, 1,024 k-points, spin-polarised): 5.3 min on 4 vCPUs (Intel Xeon).", "UppASD, classical Heisenberg Monte Carlo temperature scan with the model's ground state and spin waves (1 spin and 277 couplings per cell, supercells of some thousands of spins): 5.5 min on 2 vCPUs (AMD EPYC).", "Together these used 33 vCPU-minutes."]}}